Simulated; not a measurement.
{"formula": "Tl3NiMn2F9", "space_group": "P-3m1", "property": "effective masses", "method": {"name": "r²SCAN+U without spin–orbit coupling or phonons, as the bare bands' conductivity masses, averaged over each edge's carriers at 300 K", "program": "The DFT code and BoltzTraP2 26.3.1"}, "notes": ["A carrier's mass is the harmonic mean over directions.", "The distance to the next band is the least at one k-point, among the states within 0.1 eV of the edge.", "Spin–orbit coupling on its heavy atoms can change the masses markedly.", "The moments are held in their order, which a real crystal may have lost at 300 K. Another order, even of nearly the same energy, can halve or double a heavy mass.", "Values are capped at 50 mₑ. A heavier mass is only rough, and the interpolation's noise can make it far too light.", "These masses can depend strongly on the U, and with the same U two codes differed by a quarter in one of our tests. Real carriers in such a crystal may hop as small polarons, which are left out.", "The remaining notes are on the crystal's structure and ground state.", "In our tests on five chlorides and bromides, the gap in r²SCAN with a U was up to 1.5 eV too narrow. We have tested no fluoride, whose gap may be several eV too narrow.", "With spin–orbit coupling a gap in r²SCAN+U is usually too narrow, so it needn't be nearer the real one than the gap without.", "r²SCAN+U can choose the wrong magnetic order, or give one to a crystal that really has none."], "caution": "Some of these results are doubtful; see the notes after them.", "values": {"electron_mass_mₑ": 0.71, "electron_masses_by_direction_mₑ": {"in the ab plane": 0.65, "along c": 0.84}, "electron_density_of_states_mass_mₑ": 1.5, "effective_density_of_conduction_states_at_300_K_per_cm3": 4.6e+19, "distance_to_the_next_conduction_band_of_its_spin_eV": 0.5, "hole_mass_mₑ": 22, "hole_masses_by_direction_mₑ": {"in the ab plane": 15, "along c": "over 50"}, "hole_density_of_states_mass_mₑ": 29, "effective_density_of_valence_states_at_300_K_per_cm3": 3.9e+21, "distance_to_the_next_valence_band_of_its_spin_eV": 0.0}, "structure": {"cell": {"a": 5.92, "c": 7.257}, "sites": [["Tl", "1a", 0, 0, 0], ["Tl", "2d", "1/3", "2/3", 0.3356], ["Ni", "1b", 0, 0, 0.5], ["Mn", "2d", "1/3", "2/3", 0.8278], ["F", "3e", 0.5, 0, 0], ["F", "6i", 0.1624, 0.8376, 0.6607]], "relaxed_in": "r²SCAN+U (U = 2.4 eV on Ni and 1.7 eV on Mn)", "starting_structure": "a calculated one from the Alexandria database"}, "ground_state": {"method": "r²SCAN+U", "program": "dft", "energy_above_hull_meV_per_atom": 0, "magnetic_order": "antiferromagnetic"}, "notes_on_the_results": {"notes": ["Holes: 14.8 mₑ in the ab plane and 2700 along c, with a harmonic mean of 22.2. Their density-of-states mass, with all bands and valleys, is 28.7 mₑ. At the edge's own wavevector, the next band of its spin lies 0.06 eV lower. Among the states within 0.1 eV of the edge, that vertical distance falls to zero.", "The magnetic cell is twice as large as the crystal's primitive cell. That folds the bands, so the next band can be the same one, brought from another wavevector.", "The remaining notes are on the crystal's structure and ground state.", "The ground state's band edges weren't searched for again with spin–orbit coupling, so its gap with that may be too wide."], "on_the_method": {"known_error": "We have no test on magnets or on bands as narrow as its holes', whose masses depend strongly on the functional and the U, and whose real carriers often hop as small polarons."}}, "run_times": {"this_property": ["r²SCAN+U single point with band energies, 7 runs (30 atoms, 144 k-points, spin-polarised): from 50 s (bands at 1 k-point) to 3.9 min (bands at 320 k-points) on 16 vCPUs (Intel Xeon), summing to 15 min.", "BoltzTraP2, band interpolation and Boltzmann transport (30 atoms, 12 bands, 348 irreducible k-points): 9 s on 4 vCPUs (AMD EPYC).", "Together these used 4.1 vCPU-hours."]}}